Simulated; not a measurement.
{"material": "TaS₂ on 3C-SiC(110)", "family": "contacts to silicon carbide", "design": {"semiconductor": "3C-SiC", "face": "(110)", "contact": "TaS2"}, "name": "TaS₂ on 3C-SiC(110)", "semiconductor": "3C-SiC", "semiconductor_face": "(110)", "contact": "TaS2", "contact_structure": "relaxed from COD 9007815", "contact_space_group": "P6_3/mmc", "spin": "none, so any magnetic order is left out", "terminating_element": null, "segregated_element": null, "method": "Periodic cells of alternating semiconductor and contact, each with two interfaces and its own orientation of the contact, which takes the strain. The learned potential PET-MAD chose each cell's endings and arrangement. Our DFT code then relaxed all but the semiconductor's middle in r²SCAN (PAW, 480 eV). A barrier joins r²SCAN's Fermi level to the bulk's HSE06 band edges through the electrostatic potential in that middle, with spin–orbit coupling in the valence edge. It and the interface energy are means of the cell's two interfaces. The interface energy is against the bulk semiconductor and the strained contact, whose strain energy is the learned potential's, at the chemical potentials given, which are in the middle of any range that is left free, and against the pure element for any added atoms. That with no reservoir has each cell at the potentials that favour it least, of those that the two crystals allow. A relaxation has settled once its forces are under 0.12 eV/Å and the next step promises under 0.03 eV, or once they are under 0.35 eV/Å and two steps have gained under 0.03 eV.", "check_against_measurements": {"summary": "This method failed its comparison with measurements on such contacts. Against 8 published barriers of cleanly laid or reacted contacts on bare 6H-SiC, it was 0.39 eV off (root mean square), and 0.18 eV too high on average. Seven more, on oxygen-covered 3C-SiC, were 0.71 eV too low. Over all 15, the difference between two contacts was 0.51 eV off, which is worse than the 0.41 eV of predicting none, and had the right sign in only 12 of 23 pairs that differ by 0.2 eV or more. Most compounds, and interface energies, are unchecked. The calculated gaps are 0.11 to 0.14 eV under the measured ones in Hara's thesis (Kyoto University). So these values are this method's, and aren't known to be a real contact's.", "properties": {}}, "notes": ["every interface is clean and at 0 K; the search lets the outer 3 to 4 Å of each crystal mix, which for a reactive metal can take up most or all of the contact, as that may be only 11 Å thick", "the search is short and can miss the lowest arrangement, and the barriers have no image lowering or band bending", "the k-mesh is shifted to leave out the zone's centre, so states at a band's very edge aren't sampled; a negative barrier means that the Fermi level lies in the band, and its size is rough", "VASP supplied the band edges' small steps from the k-mesh to the true extrema, and the spin–orbit shift"], "caution": "Some of these results are doubtful; see the notes after them.", "electron_barrier_eV": -0.24, "hole_barrier_eV": 2.46, "hse06_band_gap_eV": 2.22, "interface_energy_J_per_m2": 1.99, "interface_energy_with_no_reservoir_J_per_m2": 3.59, "values_are": "means over the cells", "cells_without_a_result": 0, "barrier_standard_error_eV": 0.27, "barrier_standard_error_is": "from the 0.27 eV by which such a contact's cells usually scatter", "chemical_potentials_against_the_elements_eV": {"Si": -0.36, "C": -0.36, "Ta": -1.79, "S": -0.89}, "cells": [{"contact_face": "(0001)", "contact_strains_percent": [6.6, 4.4], "area_angstrom2": 53.6, "formula": "C52S40Si57Ta15", "electron_barrier_eV": -0.24, "hole_barrier_eV": 2.46, "interface_energy_J_per_m2": 1.99, "rough_electron_barriers_at_the_semiconductors_upper_and_lower_faces_from_the_field_in_its_middle_eV": [-0.17, -0.32], "k_mesh": [6, 4, 1], "largest_force_eV_per_angstrom": 0.298, "relaxation_settled": true, "thickest_mixed_layer_angstrom": 1.9, "contact_atoms": 55, "contact_atoms_over_3.6_angstrom_from_the_semiconductors": 44, "structure_from_the_learned_potential": {"lattice_angstrom": [[-6.157, 0.0, 0.0], [-3.079, -8.707, 0.0], [1.662, 4.09, 44.285]], "species": ["S", "S", "S", "S", "S", "Si", "S", "S", "S", "S", "S", "Si", "Si", "C", "Si", "Si", "C", "C", "Si", "C", "C", "C", "Si", "C", "Si", "Si", "C", "C", "Si", "Si", "Si", "Si", "C", "C", "Si", "C", "Si", "C", "Si", "C", "Si", "C", "Si", "C", "Si", "C", "Si", "C", "Si", "C", "Si", "C", "Si", "C", "Si", "C", "Si", "C", "Si", "C", "Si", "C", "Si", "C", "Si", "C", "Si", "C", "Si", "C", "Si", "C", "Si", "C", "Si", "C", "Si", "C", "Si", "C", "Si", "C", "Si", "C", "Si", "C", "Si", "C", "Si", "C", "Si", "C", "Si", "C", "Si", "C", "Si", "C", "Si", "C", "Si", "Si", "Si", "C", "C", "C", "Si", "Si", "Si", "Si", "C", "C", "C", "C", "Si", "C", "Si", "Si", "Si", "S", "S", "S", "S", "S", "S", "S", "S", "S", "S", "Ta", "Ta", "Ta", "Ta", "Ta", "S", "S", "S", "S", "S", "S", "S", "S", "S", "S", "Ta", "Ta", "Ta", "Ta", "Ta", "S", "S", "S", "S", "S", "S", "S", "S", "S", "S", "Ta", "Ta", "Ta", "Ta", "Ta"], "cartesian_positions_angstrom": [[-6.04, -7.015, -14.521], [-6.015, -3.415, -14.507], [-5.992, -0.039, -14.527], [-2.926, -1.699, -14.514], [-2.926, -5.238, -14.332], [-2.718, -5.448, -12.08], [-6.684, -5.218, -11.946], [-4.127, -7.178, -11.83], [-1.53, -1.818, -11.177], [-4.636, -1.753, -11.175], [-7.642, -7.626, -10.202], [-2.894, -0.335, -10.126], [-3.133, -4.216, -10.096], [-4.494, -7.753, -10.086], [-6.211, -0.384, -10.09], [-6.275, -4.255, -10.073], [-4.701, -3.186, -10.007], [-1.609, -3.141, -9.909], [-4.603, -6.548, -8.584], [-3.099, -5.402, -8.572], [-6.138, -5.409, -8.56], [-3.073, -1.124, -8.436], [-7.692, -6.425, -8.404], [-6.155, -1.156, -8.407], [-4.623, -2.201, -8.38], [-1.55, -2.193, -8.316], [-4.62, -7.597, -6.999], [-7.702, -7.593, -6.95], [-6.16, -8.684, -6.942], [-3.083, -8.69, -6.936], [-6.14, -4.372, -6.919], [-3.088, -4.372, -6.918], [-4.61, -3.292, -6.895], [-1.538, -3.317, -6.874], [-7.697, -6.531, -5.372], [-6.158, -1.077, -5.402], [-4.618, -6.541, -5.397], [-3.077, -1.076, -5.408], [-4.617, -2.169, -5.368], [-6.153, -5.458, -5.4], [-1.538, -2.174, -5.362], [-3.082, -5.459, -5.4], [-6.157, -4.354, -3.848], [-7.696, -7.619, -3.848], [-3.079, -4.354, -3.848], [-4.618, -7.619, -3.848], [-3.079, 0.0, -3.848], [-4.618, -3.265, -3.848], [0.0, 0.0, -3.848], [-1.539, -3.265, -3.848], [-4.618, -2.177, -2.309], [-6.157, -5.442, -2.309], [-1.539, -2.177, -2.309], [-3.079, -5.442, -2.309], [-4.618, -6.531, -2.309], [-3.079, -1.088, -2.309], [-7.696, -6.531, -2.309], [-6.157, -1.088, -2.309], [-3.079, 0.0, -0.77], [-4.618, -3.265, -0.77], [0.0, 0.0, -0.77], [-1.539, -3.265, -0.77], [-3.079, -4.354, -0.77], [-4.618, -7.619, -0.77], [-6.157, -4.354, -0.77], [-7.696, -7.619, -0.77], [-4.618, -6.531, 0.77], [-3.079, -1.088, 0.77], [-7.696, -6.531, 0.77], [-6.157, -1.088, 0.77], [-1.539, -2.177, 0.77], [-3.079, -5.442, 0.77], [-4.618, -2.177, 0.77], [-6.157, -5.442, 0.77], [-3.079, -4.354, 2.309], [-4.618, -7.619, 2.309], [-6.157, -4.354, 2.309], [-7.696, -7.619, 2.309], [0.0, 0.0, 2.309], [-1.539, -3.265, 2.309], [-3.079, 0.0, 2.309], [-4.618, -3.265, 2.309], [-1.539, -2.177, 3.848], [-3.079, -5.442, 3.848], [-4.618, -2.177, 3.848], [-6.157, -5.442, 3.848], [-7.696, -6.531, 3.848], [-6.157, -1.088, 3.848], [-4.618, -6.531, 3.848], [-3.079, -1.088, 3.848], [0.001, -0.008, 5.36], [-1.545, -3.267, 5.411], [-3.074, -0.007, 5.381], [-4.619, -3.265, 5.408], [-6.162, -4.35, 5.356], [-7.696, -7.63, 5.425], [-3.08, -4.352, 5.377], [-4.612, -7.634, 5.391], [-4.634, -6.535, 6.883], [-6.158, -5.46, 6.872], [-4.627, -2.176, 6.925], [-7.693, -6.524, 6.939], [-1.516, -2.204, 6.944], [-6.17, -1.089, 6.917], [-3.08, -5.457, 6.969], [-3.072, -1.12, 6.986], [-3.144, -8.663, 8.38], [-6.185, -8.659, 8.407], [-3.041, -4.302, 8.417], [-6.053, -4.482, 8.424], [-4.597, -3.279, 8.479], [-4.693, -7.58, 8.493], [-1.45, -3.352, 8.531], [-7.736, -7.628, 8.539], [-5.156, -6.22, 9.754], [-6.153, -0.988, 9.881], [-4.857, -2.326, 10.043], [-1.242, -2.357, 10.09], [-7.957, -7.076, 10.324], [-3.184, -5.334, 10.413], [-3.052, -1.2, 10.513], [-9.133, -8.577, 11.322], [-6.086, -3.346, 11.509], [-6.239, -6.762, 11.513], [-4.318, -6.354, 14.506], [-1.257, -1.133, 14.515], [-7.416, -4.616, 14.515], [-4.315, -2.867, 14.517], [-7.406, -8.096, 14.521], [-5.36, -1.132, 16.022], [-5.358, -8.095, 16.02], [-8.433, -6.358, 16.026], [-5.359, -4.612, 16.014], [-2.276, -2.872, 16.026], [-7.402, -8.097, 17.517], [-4.328, -6.352, 17.508], [-7.4, -4.613, 17.514], [-4.328, -2.874, 17.511], [-1.248, -1.126, 17.515], [-3.292, -8.099, 20.65], [-6.371, -6.356, 20.648], [-3.293, -4.615, 20.648], [-6.371, -2.873, 20.65], [-3.292, -1.132, 20.649], [-5.339, -1.131, 22.149], [-5.341, -8.097, 22.147], [-8.42, -6.356, 22.147], [-5.341, -4.613, 22.147], [-2.262, -2.873, 22.148], [-3.296, -8.099, 23.648], [-6.374, -6.356, 23.645], [-3.296, -4.615, 23.646], [-6.374, -2.872, 23.648], [-3.292, -1.131, 23.648], [-7.416, -8.102, 26.773], [-4.376, -6.371, 26.755], [-7.459, -4.589, 26.751], [-4.333, -2.853, 26.772], [-1.254, -1.125, 26.997], [-5.288, -1.124, 28.325], [-5.429, -8.017, 28.325], [-8.46, -6.339, 28.239], [-5.389, -4.635, 28.23], [-2.345, -2.942, 28.327]]}, "structure_relaxed_in_r2scan": {"lattice_angstrom": [[-6.157, 0.0, 0.0], [-3.079, -8.707, 0.0], [1.69, 4.112, 44.333]], "species": ["S", "S", "S", "S", "S", "Si", "S", "S", "S", "S", "S", "Si", "Si", "C", "Si", "Si", "C", "C", "Si", "C", "C", "C", "Si", "C", "Si", "Si", "C", "C", "Si", "Si", "Si", "Si", "C", "C", "Si", "C", "Si", "C", "Si", "C", "Si", "C", "Si", "C", "Si", "C", "Si", "C", "Si", "C", "Si", "C", "Si", "C", "Si", "C", "Si", "C", "Si", "C", "Si", "C", "Si", "C", "Si", "C", "Si", "C", "Si", "C", "Si", "C", "Si", "C", "Si", "C", "Si", "C", "Si", "C", "Si", "C", "Si", "C", "Si", "C", "Si", "C", "Si", "C", "Si", "C", "Si", "C", "Si", "C", "Si", "C", "Si", "C", "Si", "Si", "Si", "C", "C", "C", "Si", "Si", "Si", "Si", "C", "C", "C", "C", "Si", "C", "Si", "Si", "Si", "S", "S", "S", "S", "S", "S", "S", "S", "S", "S", "Ta", "Ta", "Ta", "Ta", "Ta", "S", "S", "S", "S", "S", "S", "S", "S", "S", "S", "Ta", "Ta", "Ta", "Ta", "Ta", "S", "S", "S", "S", "S", "S", "S", "S", "S", "S", "Ta", "Ta", "Ta", "Ta", "Ta"], "cartesian_positions_angstrom": [[-6.058, -7.076, -14.494], [-6.051, -3.416, -14.487], [-6.01, -0.075, -14.497], [-2.958, -1.759, -14.505], [-2.926, -5.29, -14.302], [-2.707, -5.488, -12.089], [-6.666, -5.231, -11.943], [-4.126, -7.23, -11.799], [-1.538, -1.803, -11.199], [-4.634, -1.768, -11.193], [-7.631, -7.626, -10.238], [-2.888, -0.338, -10.109], [-3.118, -4.24, -10.108], [-4.501, -7.754, -10.038], [-6.214, -0.375, -10.09], [-6.27, -4.259, -10.084], [-4.69, -3.197, -10.01], [-1.602, -3.138, -9.919], [-4.605, -6.546, -8.577], [-3.09, -5.399, -8.552], [-6.139, -5.396, -8.544], [-3.066, -1.124, -8.42], [-7.687, -6.436, -8.431], [-6.146, -1.158, -8.399], [-4.616, -2.208, -8.397], [-1.544, -2.195, -8.332], [-4.613, -7.598, -6.979], [-7.7, -7.591, -6.954], [-6.153, -8.683, -6.944], [-3.079, -8.695, -6.944], [-6.142, -4.369, -6.925], [-3.081, -4.371, -6.927], [-4.608, -3.292, -6.894], [-1.535, -3.307, -6.87], [-7.695, -6.532, -5.383], [-6.155, -1.078, -5.394], [-4.616, -6.541, -5.4], [-3.08, -1.074, -5.398], [-4.615, -2.172, -5.378], [-6.152, -5.455, -5.393], [-1.539, -2.172, -5.369], [-3.079, -5.456, -5.395], [-6.157, -4.354, -3.848], [-7.696, -7.619, -3.848], [-3.079, -4.354, -3.848], [-4.618, -7.619, -3.848], [-3.079, 0.0, -3.848], [-4.618, -3.265, -3.848], [0.0, 0.0, -3.848], [-1.539, -3.265, -3.848], [-4.618, -2.177, -2.309], [-6.157, -5.442, -2.309], [-1.539, -2.177, -2.309], [-3.079, -5.442, -2.309], [-4.618, -6.531, -2.309], [-3.079, -1.088, -2.309], [-7.696, -6.531, -2.309], [-6.157, -1.088, -2.309], [-3.079, 0.0, -0.77], [-4.618, -3.265, -0.77], [0.0, 0.0, -0.77], [-1.539, -3.265, -0.77], [-3.079, -4.354, -0.77], [-4.618, -7.619, -0.77], [-6.157, -4.354, -0.77], [-7.696, -7.619, -0.77], [-4.618, -6.531, 0.77], [-3.079, -1.088, 0.77], [-7.696, -6.531, 0.77], [-6.157, -1.088, 0.77], [-1.539, -2.177, 0.77], [-3.079, -5.442, 0.77], [-4.618, -2.177, 0.77], [-6.157, -5.442, 0.77], [-3.079, -4.354, 2.309], [-4.618, -7.619, 2.309], [-6.157, -4.354, 2.309], [-7.696, -7.619, 2.309], [0.0, 0.0, 2.309], [-1.539, -3.265, 2.309], [-3.079, 0.0, 2.309], [-4.618, -3.265, 2.309], [-1.539, -2.177, 3.848], [-3.079, -5.442, 3.848], [-4.618, -2.177, 3.848], [-6.157, -5.442, 3.848], [-7.696, -6.531, 3.848], [-6.157, -1.088, 3.848], [-4.618, -6.531, 3.848], [-3.079, -1.088, 3.848], [-0.0, -0.004, 5.379], [-1.547, -3.257, 5.405], [-3.07, 0.004, 5.388], [-4.627, -3.255, 5.384], [-6.168, -4.346, 5.371], [-7.7, -7.619, 5.412], [-3.085, -4.338, 5.386], [-4.606, -7.619, 5.381], [-4.64, -6.521, 6.895], [-6.164, -5.446, 6.868], [-4.612, -2.156, 6.914], [-7.712, -6.51, 6.95], [-1.507, -2.202, 6.986], [-6.167, -1.078, 6.919], [-3.089, -5.427, 6.95], [-3.065, -1.089, 6.944], [-3.193, -8.703, 8.444], [-6.218, -8.66, 8.424], [-3.004, -4.282, 8.437], [-6.017, -4.43, 8.437], [-4.546, -3.246, 8.421], [-4.714, -7.559, 8.473], [-1.407, -3.34, 8.54], [-7.777, -7.614, 8.5], [-5.105, -6.194, 9.761], [-6.198, -1.078, 9.919], [-4.773, -2.282, 10.008], [-1.266, -2.522, 10.349], [-7.953, -7.125, 10.301], [-3.148, -5.347, 10.414], [-3.065, -1.022, 10.342], [-9.143, -8.597, 11.317], [-5.524, -3.536, 11.463], [-6.242, -6.709, 11.474], [-4.24, -6.308, 14.436], [-1.181, -1.102, 14.443], [-7.336, -4.593, 14.445], [-4.212, -2.835, 14.474], [-7.329, -8.084, 14.456], [-5.298, -1.125, 15.955], [-5.272, -8.073, 15.943], [-8.354, -6.341, 15.955], [-5.296, -4.586, 15.949], [-2.179, -2.856, 15.968], [-7.314, -8.079, 17.429], [-4.239, -6.307, 17.425], [-7.32, -4.596, 17.446], [-4.23, -2.841, 17.445], [-1.173, -1.083, 17.444], [-3.271, -8.078, 20.658], [-6.351, -6.32, 20.654], [-3.267, -4.594, 20.652], [-6.35, -2.842, 20.662], [-3.258, -1.102, 20.656], [-5.295, -1.093, 22.151], [-5.312, -8.051, 22.15], [-8.387, -6.321, 22.151], [-5.301, -4.578, 22.151], [-2.238, -2.841, 22.15], [-3.272, -8.082, 23.648], [-6.352, -6.321, 23.647], [-3.268, -4.594, 23.65], [-6.35, -2.839, 23.646], [-3.256, -1.102, 23.65], [-7.418, -8.079, 26.841], [-4.362, -6.387, 26.829], [-7.431, -4.593, 26.828], [-4.322, -2.875, 26.854], [-1.217, -1.128, 27.159], [-5.213, -1.155, 28.39], [-5.464, -8.02, 28.363], [-8.471, -6.336, 28.303], [-5.378, -4.644, 28.294], [-2.342, -2.991, 28.39]]}}], "notes_on_the_results": {"notes": ["at electron barriers under 0.02 eV the Fermi level is inside r²SCAN's own conduction band, whose electrons may hold the barrier up", "in its cell the two crystals have mixed, so the interface isn't abrupt: the barrier there is that of the mixed layer found, and not of the contact's own crystal and face, and the interface energy includes the heat of that reaction, as far as this thin cell and short search let it go", "the search could add or remove atoms at the chemical potentials given, as if from a reservoir, and the interface energy includes what that gained; had the two crystals been their only source, with pure elements left over, the same cells would give 3.59 J/m², or less if those elements reacted in turn"]}, "run_times": ["structure search with the learned potential PET-MAD (164 atoms): 742 s on 16 vCPUs (AMD EPYC).", "r²SCAN relaxation in our DFT code (164 atoms): 360 s on 16 vCPUs (Intel Xeon).", "r²SCAN single point in our DFT code (164 atoms): 2,506 s on 16 vCPUs (Intel Xeon)."]}